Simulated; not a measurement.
{"formula": "TlPbVBr6", "space_group": "P312", "property": "magnetic ground state among collinear orders", "method": {"name": "r²SCAN+U+rVV10 (U = 1 eV on V)", "program": "dft", "known_error": "On oxides and halides with a U in our tests, it told rightly whether a magnet has a net moment or is an antiferromagnet in 158 of 184, missed measured ordered moments by 0.3 μB on average, and gave an order to 10 of 11 that really have none. Its competing phases and elements may have used any of our builds. Put on one zero, their energies agreed within 0.13 meV per atom in nine of ten, but about one magnetic run in fifty ended in another state."}, "notes": ["The moments are spins alone, and a site's is that within a sphere whose radius is about 0.4 of its atom's shortest bond.", "The values with spin–orbit coupling rest on a further run, with no atom moved and the spins started along c. All the others leave it out.", "In our tests on five chlorides and bromides, the gap in r²SCAN with a U was up to 1.5 eV too narrow."], "caution": "Some of these results are doubtful; see the notes after them.", "structure": {"cell": {"a": 7.319, "c": 6.652}, "sites": [["Tl", "1a", 0, 0, 0], ["Pb", "1d", "1/3", "2/3", 0.5], ["V", "1f", "2/3", "1/3", 0.5], ["Br", "6l", 0.3883, 0.0457, 0.7268]], "relaxed_in": "r²SCAN+U+rVV10 (U = 1 eV on V)", "starting_structure": "a calculated one from the Alexandria database"}, "values": {"magnetic_order": "ferromagnetic", "kind_of_order_is_decided_in_this_method": false, "net_moment_μB_per_formula_unit": 2.0, "magnetisation_T": 0.076, "site_moments_μB": {"V": 1.87}, "with_spin_orbit": {"sizes_of_spin_moments_μB": {"V": 1.87}, "net_spin_moment_μB_per_formula_unit": 2.0}, "without_it_on_the_same_k_points": {"sizes_of_spin_moments_μB": {"V": 1.87}, "net_spin_moment_μB_per_formula_unit": 2.0}, "list_of_orders": [{"order": "parallel spins", "energy_meV_per_magnetic_atom": 0}, {"order": "spins opposed in all of the V–V pairs at 6.65 Å and none at 7.32 Å", "energy_meV_per_magnetic_atom": 0.1}, {"order": "spins opposed in all of the V–V pairs at 6.65 Å and 2/3 at 7.32 Å", "energy_meV_per_magnetic_atom": 1.6}, {"order": "spins opposed in half of the V–V pairs at 6.65 Å and 2/3 at 7.32 Å", "energy_meV_per_magnetic_atom": 1.7}]}, "ground_state": {"method": "r²SCAN+U+rVV10", "program": "dft", "energy_above_hull_meV_per_atom": 63}, "notes_on_the_results": {"notes": ["By their coarse meshes of k-points, the list's energies can be several meV off.", "The magnetic order is undecided, since the lowest states are too close to rank with confidence. One of them has opposed spins and no net moment, and the values are for another.", "This is the lowest state found from six collinear starts. The list's distances and energies, per V, are from rougher runs with fewer k-points, on the structure relaxed from parallel spins. With the full k-points, and relaxed only where that promised a gain, the best other state lies 0.1 meV per V higher. The gap depends on the order: in r²SCAN+U+rVV10 and on the same k-points, another state, with opposed spins and no net moment, has a gap that is 0.13 eV wider. The list leaves out further states, from +1.8 up.", "The electrons with a U may settle in several states, and this is the lowest that a search found in this cell."]}}